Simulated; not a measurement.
{"formula": "Y8AuGe3Te4", "space_group": "R-3m", "property": "Mössbauer parameters", "of": {"nucleus": "197Au"}, "method": {"name": "r²SCAN+rVV10", "program": "dft", "known_error": "Those of linear gold(I) were 11 to 38% too small, and those of square-planar gold(III) up to 1.9 mm/s off, most of all where the measured one is near zero."}, "notes": ["Spin–orbit coupling is left out, which can move the gradients at and beside Au and Te. In our tests it moved some heavy elements' by next to nothing, and Bi's in Bi₂Se₃ by over half.", "The line was fitted to shifts from −1.47 to +2.45 mm/s, so one outside that range may be further off."], "structure": {"cell": {"a": 8.44, "c": 21.277}, "sites": [["Y", "6c", 0, 0, 0.2604], ["Y", "18h", 0.1634, 0.8366, 0.592], ["Au", "3a", 0, 0, 0], ["Ge", "9e", 0.5, 0, 0], ["Te", "3b", 0, 0, 0.5], ["Te", "9d", 0.5, 0, 0.5]], "relaxed_in": "r²SCAN+rVV10", "starting_structure": "a calculated one from the Alexandria database"}, "values": {"sites": {"Au": {"isomer_shift_mm_per_s": null, "quadrupole_splitting_mm_per_s": -1.21, "Vzz_1e21_V_per_m2": -11.4, "asymmetry": 0, "Vzz_axis": "along c"}}}, "ground_state": {"method": "r²SCAN+rVV10", "program": "dft", "energy_above_hull_meV_per_atom": 51, "magnetic_order": "none"}, "notes_on_the_results": {"notes": ["The parameters are for atoms at rest. Velocities are for the γ ray of 77.3 keV. The splitting has the sign of eQVzz, for the ground level's tabulated quadrupole moment Q of +547 mb (Stone, IAEA, INDC(NDS)-0833, 2021).", "At Au the isomer shift comes out as +8.37 mm/s.", "At Au, a coarser mesh of k-points changes the quadrupole splitting by 0.09 mm/s.", "By Löwdin's projections in the DFT code, Au's d orbitals hold 9.61 electrons, and dxy + dx²−y² − (dxz + dyz)/2 − dz² is −0.01, with z along the axis of Vzz. These counts move charge from anions to cations, so they compare only between sites with like neighbours, and to about 0.03 electron. A positive imbalance makes Vzz more positive, but uneven p orbitals, which aren't counted, often outweigh it.", "The isomer shift is against a source in Pt, from the density at the nucleus by a straight line that is fitted to the measured shifts of 12 sites. It misses those by nearly a fifth of their range, so the shift isn't given as a value."]}, "run_times": {"this_property": ["r²SCAN+rVV10 single point with electric field gradients (16 atoms, 432 k-points): 2.2 min on 4 vCPUs (Intel Xeon).", "r²SCAN+rVV10 single point with electric field gradients on a coarser k-mesh as a check (16 atoms, 6×6×6 k-mesh): 1.9 min on 4 vCPUs (Intel Xeon).", "r²SCAN+rVV10 single point (16 atoms, 8×8×8 k-mesh): 23 s on 16 vCPUs (AMD EPYC).", "Together these used 23 vCPU-minutes."]}}